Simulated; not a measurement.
{"formula": "Sr2Bi2O5", "space_group": "Pnma", "property": "Raman spectrum", "method": {"name": "harmonic modes at Γ, from force constants, Born charges and Raman tensors by perturbation theory in r²SCAN, with Placzek's formula for a powder's areas at 532 nm and 300 K, off resonance", "program": "The DFT code, with our own scripts for the modes, their symmetries and their areas", "known_error": "In our tests on 40 insulators, half of 110 measured Raman lines were met within 1.4%, and nine in ten within 7%; the line of largest area was the one that is measured strongest in 8 of 10 crystals (whose spectra we took from memory), and no efficiency was set against a measured one."}, "notes": ["Strongest means of largest area. Widths aren't calculated, and a narrow line may stand taller.", "Only a few kinds of bond are examined in naming a mode's motion, so it may also stretch others.", "The vibrations are calculated without spin–orbit coupling, which can shift them with such heavy atoms."], "caution": "Some of these results are doubtful; see the notes after them.", "values": {"lines_allowed_by_symmetry": 54, "strongest_line_cm-1": 132, "strongest_line_percent_of_area": 23, "strongest_line_efficiency_1e-9_per_cm_per_sr": 460, "total_efficiency_1e-9_per_cm_per_sr": 2000, "lines": [{"frequency_cm-1": 41, "symmetry": "Ag", "area_percent_of_strongest": null, "kinetic_energy_and_motion": "Bi 88%; shifts Bi₂O₅ groups"}, {"frequency_cm-1": 41, "symmetry": "B2g", "area_percent_of_strongest": null, "kinetic_energy_and_motion": "Bi 93%; shifts Bi₂O₅ groups"}, {"frequency_cm-1": 48, "symmetry": "B3g", "area_percent_of_strongest": null, "kinetic_energy_and_motion": "Bi 82%; shifts Bi₂O₅ groups"}, {"frequency_cm-1": 64, "symmetry": "B2g", "area_percent_of_strongest": "<1", "kinetic_energy_and_motion": "Bi 68%, Sr 23%; turns Bi₂O₅ groups"}, {"frequency_cm-1": 68, "symmetry": "Ag", "area_percent_of_strongest": 10, "kinetic_energy_and_motion": "Bi 70%, Sr 21%; turns Bi₂O₅ groups"}, {"frequency_cm-1": 69, "symmetry": "B1g", "area_percent_of_strongest": 4, "kinetic_energy_and_motion": "Bi 91%; turns Bi₂O₅ groups"}, {"frequency_cm-1": 71, "symmetry": "B1g", "area_percent_of_strongest": 29, "kinetic_energy_and_motion": "Bi 84%; shifts Bi₂O₅ groups"}, {"frequency_cm-1": 88, "symmetry": "B3g", "area_percent_of_strongest": "<1", "kinetic_energy_and_motion": "Bi 90%; turns Bi₂O₅ groups"}, {"frequency_cm-1": 90, "symmetry": "Ag", "area_percent_of_strongest": 17, "kinetic_energy_and_motion": "Bi 82%; shifts Bi₂O₅ groups"}, {"frequency_cm-1": 91, "symmetry": "B2g", "area_percent_of_strongest": "<1", "kinetic_energy_and_motion": "Bi 88%; shifts Bi₂O₅ groups"}, {"frequency_cm-1": 112, "symmetry": "B2g", "area_percent_of_strongest": "<1", "kinetic_energy_and_motion": "Sr 86%"}, {"frequency_cm-1": 112, "symmetry": "B3g", "area_percent_of_strongest": "<1", "kinetic_energy_and_motion": "Sr 55%, O 39%"}, {"frequency_cm-1": 116, "symmetry": "Ag", "area_percent_of_strongest": 1, "kinetic_energy_and_motion": "Sr 85%"}, {"frequency_cm-1": 124, "symmetry": "B2g", "area_percent_of_strongest": "<1", "kinetic_energy_and_motion": "Sr 61%, Bi 37%"}, {"frequency_cm-1": 125, "symmetry": "Ag", "area_percent_of_strongest": 12, "kinetic_energy_and_motion": "Sr 85%"}, {"frequency_cm-1": 126, "symmetry": "B1g", "area_percent_of_strongest": "<1", "kinetic_energy_and_motion": "Sr 85%"}, {"frequency_cm-1": 131, "symmetry": "B1g", "area_percent_of_strongest": "<1", "kinetic_energy_and_motion": "O 59%, Sr 40%"}, {"frequency_cm-1": 132, "symmetry": "Ag", "area_percent_of_strongest": 100, "kinetic_energy_and_motion": "Bi 66%, Sr 29%; bends Bi₂O₅ groups"}, {"frequency_cm-1": 139, "symmetry": "B2g", "area_percent_of_strongest": "<1", "kinetic_energy_and_motion": "Sr 91%"}, {"frequency_cm-1": 141, "symmetry": "Ag", "area_percent_of_strongest": 35, "kinetic_energy_and_motion": "Sr 63%, Bi 31%"}, {"frequency_cm-1": 146, "symmetry": "B3g", "area_percent_of_strongest": "<1", "kinetic_energy_and_motion": "O 57%, Sr 43%"}, {"frequency_cm-1": 148, "symmetry": "B2g", "area_percent_of_strongest": "<1", "kinetic_energy_and_motion": "Bi 58%, Sr 34%; bends Bi₂O₅ groups"}, {"frequency_cm-1": 168, "symmetry": "B3g", "area_percent_of_strongest": "<1", "kinetic_energy_and_motion": "O 48%, Sr 47%"}, {"frequency_cm-1": 175, "symmetry": "B1g", "area_percent_of_strongest": 4, "kinetic_energy_and_motion": "O 72%, Sr 22%; bends Bi₂O₅ groups"}, {"frequency_cm-1": 179, "symmetry": "Ag", "area_percent_of_strongest": 1, "kinetic_energy_and_motion": "Sr 89%"}, {"frequency_cm-1": 183, "symmetry": "B2g", "area_percent_of_strongest": "<1", "kinetic_energy_and_motion": "Sr 90%"}, {"frequency_cm-1": 190, "symmetry": "B3g", "area_percent_of_strongest": "<1", "kinetic_energy_and_motion": "O 53%, Sr 44%"}, {"frequency_cm-1": 195, "symmetry": "B1g", "area_percent_of_strongest": 1, "kinetic_energy_and_motion": "O 54%, Sr 43%"}, {"frequency_cm-1": 220, "symmetry": "B1g", "area_percent_of_strongest": 2, "kinetic_energy_and_motion": "O 96%; turns Bi₂O₅ groups"}, {"frequency_cm-1": 221, "symmetry": "B3g", "area_percent_of_strongest": "<1", "kinetic_energy_and_motion": "O 97%; turns Bi₂O₅ groups"}, {"frequency_cm-1": 251, "symmetry": "B1g", "area_percent_of_strongest": "<1", "kinetic_energy_and_motion": "O 100%; bends Bi₂O₅ groups"}, {"frequency_cm-1": 251, "symmetry": "B3g", "area_percent_of_strongest": 15, "kinetic_energy_and_motion": "O 100%; bends Bi₂O₅ groups"}, {"frequency_cm-1": 256, "symmetry": "Ag", "area_percent_of_strongest": 9, "kinetic_energy_and_motion": "O 90%; bends Bi₂O₅ groups"}, {"frequency_cm-1": 256, "symmetry": "B2g", "area_percent_of_strongest": 11, "kinetic_energy_and_motion": "O 91%; bends Bi₂O₅ groups"}, {"frequency_cm-1": 273, "symmetry": "B1g", "area_percent_of_strongest": "<1", "kinetic_energy_and_motion": "O 98%; bends Bi₂O₅ groups"}, {"frequency_cm-1": 275, "symmetry": "Ag", "area_percent_of_strongest": 25, "kinetic_energy_and_motion": "O 88%; bends Bi₂O₅ groups"}, {"frequency_cm-1": 279, "symmetry": "B3g", "area_percent_of_strongest": "<1", "kinetic_energy_and_motion": "O 99%; bends Bi₂O₅ groups"}, {"frequency_cm-1": 301, "symmetry": "B2g", "area_percent_of_strongest": "<1", "kinetic_energy_and_motion": "O 91%; bends Bi₂O₅ groups"}, {"frequency_cm-1": 315, "symmetry": "Ag", "area_percent_of_strongest": 13, "kinetic_energy_and_motion": "O 95%; bends Bi₂O₅ groups"}, {"frequency_cm-1": 329, "symmetry": "B2g", "area_percent_of_strongest": "<1", "kinetic_energy_and_motion": "O 99%; bends Bi₂O₅ groups"}, {"frequency_cm-1": 330, "symmetry": "Ag", "area_percent_of_strongest": 18, "kinetic_energy_and_motion": "O 96%; bends Bi₂O₅ groups"}, {"frequency_cm-1": 352, "symmetry": "B2g", "area_percent_of_strongest": "<1", "kinetic_energy_and_motion": "O 92%; bends Bi₂O₅ groups"}, {"frequency_cm-1": 368, "symmetry": "B2g", "area_percent_of_strongest": "<1", "kinetic_energy_and_motion": "O 97%; bends Bi₂O₅ groups"}, {"frequency_cm-1": 379, "symmetry": "Ag", "area_percent_of_strongest": 7, "kinetic_energy_and_motion": "O 98%; bends Bi₂O₅ groups"}, {"frequency_cm-1": 525, "symmetry": "Ag", "area_percent_of_strongest": "<1", "kinetic_energy_and_motion": "O 94%; stretches Bi–O antisymmetrically"}, {"frequency_cm-1": 535, "symmetry": "B2g", "area_percent_of_strongest": "<1", "kinetic_energy_and_motion": "O 95%; stretches Bi–O"}, {"frequency_cm-1": 544, "symmetry": "B1g", "area_percent_of_strongest": "<1", "kinetic_energy_and_motion": "O 94%; stretches Bi–O antisymmetrically"}, {"frequency_cm-1": 550, "symmetry": "B3g", "area_percent_of_strongest": 2, "kinetic_energy_and_motion": "O 93%; stretches Bi–O antisymmetrically"}, {"frequency_cm-1": 551, "symmetry": "B3g", "area_percent_of_strongest": "<1", "kinetic_energy_and_motion": "O 94%; stretches Bi–O antisymmetrically"}, {"frequency_cm-1": 557, "symmetry": "B1g", "area_percent_of_strongest": 15, "kinetic_energy_and_motion": "O 93%; stretches Bi–O antisymmetrically"}, {"frequency_cm-1": 616, "symmetry": "Ag", "area_percent_of_strongest": "<1", "kinetic_energy_and_motion": "O 96%; stretches Bi–O"}, {"frequency_cm-1": 634, "symmetry": "B2g", "area_percent_of_strongest": "<1", "kinetic_energy_and_motion": "O 96%; stretches Bi–O"}, {"frequency_cm-1": 652, "symmetry": "Ag", "area_percent_of_strongest": 94, "kinetic_energy_and_motion": "O 95%; stretches Bi–O symmetrically"}, {"frequency_cm-1": 665, "symmetry": "B2g", "area_percent_of_strongest": "<1", "kinetic_energy_and_motion": "O 95%; stretches Bi–O symmetrically"}], "optical_modes_by_where_symmetry_allows_them": {"Raman": "16Ag + 11B1g + 16B2g + 11B3g", "infrared": "15B1u + 10B2u + 15B3u", "neither Raman nor infrared": "11Au"}, "mean_electronic_permittivity": 4.13}, "structure": {"cell": {"a": 14.389, "b": 6.184, "c": 7.671}, "sites": [["Sr", "4c", 0.0533, 0.25, 0.1233], ["Sr", "4c", 0.0661, 0.25, 0.6267], ["Bi", "4c", 0.3089, 0.25, 0.3691], ["Bi", "4c", 0.3162, 0.25, 0.8837], ["O", "4c", 0.2582, 0.25, 0.6283], ["O", "8d", 0.0863, 0.5102, 0.3674], ["O", "8d", 0.0928, 0.511, 0.8821]], "relaxed_in": "r²SCAN", "starting_structure": "a calculated one from the Materials Project"}, "ground_state": {"method": "r²SCAN", "program": "dft", "energy_above_hull_meV_per_atom": 0, "magnetic_order": "none"}, "notes_on_the_results": {"notes": ["Its lines under 50 cm⁻¹ aren't counted among the strongest, in the shares or in the efficiencies. They lie close to the laser's own line, and their areas go nearly as the inverse square of an unsure frequency. As calculated, and in percent of the strongest line above 50 cm⁻¹, those areas are 1 at 41, 4 at 41 and under 1 at 48 cm⁻¹.", "The line at 652 cm⁻¹ is 94% as strong as the strongest, so a small error could make them change places.", "In the vibration at 132 cm⁻¹, with the largest move of an atom taken as 0.1 Å, the first-order changes of length include −0.01 to +0.03 Å for Bi–O (2.05 to 2.13 Å long, and changing most at 2.13) and −0.05 to +0.08 Å for Sr–O (2.51 to 2.76 Å long, and changing most at 2.57).", "With a least direct gap of only 2.72 eV in r²SCAN, the Raman strengths are rough, and in our test a gap of 1.2 eV gave ZnO the wrong strongest line. They grow fast as a gap narrows, so any error in the gap shows in them, and a laser of 2.33 eV that is near the real gap, or above it, gives other strengths, by resonance.", "A separate calculation of its harmonic spectrum, by frozen waves, found no imaginary mode at its own wavevectors.", "The remaining notes are on the crystal's structure and ground state.", "Learned potentials relaxed some other structures of this formula and put them higher, and DFT didn't calculate them, so one may still be lower.", "Without spin–orbit coupling, a wide gap in r²SCAN of an oxide of Bi is typically within about 10% of the measured edge of absorption."]}, "run_times": {"this_property": ["r²SCAN DFPT Γ-point phonons, permittivity and Born charges with their ground state (36 atoms, 24 k-points, further k-points of its own for the field's response): 6.5 min on 16 vCPUs (AMD EPYC).", "r²SCAN DFPT Raman tensors and χ⁽²⁾ with their ground state (36 atoms, 24 k-points, 90-point k-mesh for the density and further k-points of its own for the field's response): 13 min on 16 vCPUs (AMD EPYC).", "Together these used 5.1 vCPU-hours."]}}